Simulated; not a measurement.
{"formula": "Ag13(AsO4)3I4", "space_group": "P2_1/m", "property": "electric field gradients and quadrupole couplings", "method": {"name": "r²SCAN", "program": "dft", "known_error": "In our tests on 74 crystals, 83 quadrupole couplings of various elements lay typically 10% from the measured ones, and within 25% four times in five, though small ones can be far off."}, "notes": ["The gradients are for atoms at rest. Vzz is the tensor's principal value of largest size. A coupling is the size of eQVzz/h, for the isotope's tabulated quadrupole moment Q (Stone, IAEA, INDC(NDS)-0833, 2021). A site's number counts its element's sites in the structure's order.", "Spin–orbit coupling is left out, which can move the gradients at and beside I. In our tests it moved some heavy elements' by next to nothing, and Bi's in Bi₂Se₃ by over half.", "The remaining notes are on the crystal's structure and ground state.", "r²SCAN puts Cu's and Ag's filled d levels too high, so such a compound's gap is typically 0.8 to 1.5 eV too narrow, and can close."], "caution": "Some of these results are doubtful; see the notes after them.", "structure": {"cell": {"a": 9.506, "b": 7.041, "c": 17.584, "beta": 90.43}, "sites": [["Ag", "2e", 0.0339, 0.25, 0.1132], ["Ag", "2e", 0.2804, 0.25, 0.8384], ["Ag", "2e", 0.943, 0.25, 0.4018], ["Ag", "4f", 0.0271, 0.5435, 0.7484], ["Ag", "4f", 0.2339, 0.029, 0.9774], ["Ag", "4f", 0.281, -0.0132, 0.4513], ["Ag", "4f", 0.3565, 0.0463, 0.6562], ["Ag", "4f", 0.3829, 0.5318, 0.1708], ["As", "2e", 0.0683, 0.25, 0.5725], ["As", "2e", 0.6844, 0.25, 0.1765], ["As", "2e", 0.9345, 0.25, 0.8962], ["O", "2e", 0.0327, 0.25, 0.8151], ["O", "2e", 0.0406, 0.25, 0.974], ["O", "2e", 0.1505, 0.25, 0.4864], ["O", "2e", 0.5094, 0.25, 0.1614], ["O", "2e", 0.7795, 0.25, 0.0943], ["O", "2e", 0.8936, 0.25, 0.5566], ["O", "4f", 0.1214, 0.0558, 0.6229], ["O", "4f", 0.1664, 0.5497, 0.103], ["O", "4f", 0.2675, 0.5514, 0.7741], ["I", "2e", 0.2108, 0.25, 0.2793], ["I", "2e", 0.4836, 0.25, 0.9525], ["I", "2e", 0.5425, 0.25, 0.4433], ["I", "2e", 0.6026, 0.25, 0.6866]], "relaxed_in": "r²SCAN", "starting_structure": "a calculated one from the Materials Project"}, "values": {"sites": {"Ag1": {"Vzz_1e21_V_per_m2": 2.06, "asymmetry": 0.22}, "Ag2": {"Vzz_1e21_V_per_m2": 8.68, "asymmetry": 0.11}, "Ag3": {"Vzz_1e21_V_per_m2": -9.3, "asymmetry": 0.77}, "Ag4": {"Vzz_1e21_V_per_m2": 6.49, "asymmetry": 0.74}, "Ag5": {"Vzz_1e21_V_per_m2": 4.65, "asymmetry": 0.83}, "Ag6": {"Vzz_1e21_V_per_m2": 8.39, "asymmetry": 0.38}, "Ag7": {"Vzz_1e21_V_per_m2": 5.98, "asymmetry": 0.78}, "Ag8": {"Vzz_1e21_V_per_m2": -5.99, "asymmetry": 0.13}, "As1": {"Vzz_1e21_V_per_m2": -2.21, "asymmetry": 0.49, "isotope": "75As", "quadrupole_coupling_size_MHz": 16.6, "highest_NQR_line_MHz": 8.62}, "As2": {"Vzz_1e21_V_per_m2": -2.98, "asymmetry": 0.07, "isotope": "75As", "quadrupole_coupling_size_MHz": 22.4, "highest_NQR_line_MHz": 11.2}, "As3": {"Vzz_1e21_V_per_m2": -0.76, "asymmetry": 0.88, "isotope": "75As", "quadrupole_coupling_size_MHz": 5.68, "highest_NQR_line_MHz": 3.19}, "O1": {"Vzz_1e21_V_per_m2": 11.3, "asymmetry": 0.09, "isotope": "17O", "quadrupole_coupling_size_MHz": 7.0, "highest_NQR_line_MHz": 2.1}, "O2": {"Vzz_1e21_V_per_m2": 12.5, "asymmetry": 0.11, "isotope": "17O", "quadrupole_coupling_size_MHz": 7.75, "highest_NQR_line_MHz": 2.32}, "O3": {"Vzz_1e21_V_per_m2": 11.2, "asymmetry": 0.19, "isotope": "17O", "quadrupole_coupling_size_MHz": 6.93, "highest_NQR_line_MHz": 2.06}, "O4": {"Vzz_1e21_V_per_m2": 13.0, "asymmetry": 0.52, "isotope": "17O", "quadrupole_coupling_size_MHz": 8.06, "highest_NQR_line_MHz": 2.31}, "O5": {"Vzz_1e21_V_per_m2": 11.1, "asymmetry": 0.21, "isotope": "17O", "quadrupole_coupling_size_MHz": 6.87, "highest_NQR_line_MHz": 2.05}, "O6": {"Vzz_1e21_V_per_m2": 13.5, "asymmetry": 0.23, "isotope": "17O", "quadrupole_coupling_size_MHz": 8.34, "highest_NQR_line_MHz": 2.47}, "O7": {"Vzz_1e21_V_per_m2": 11.8, "asymmetry": 0.34, "isotope": "17O", "quadrupole_coupling_size_MHz": 7.3, "highest_NQR_line_MHz": 2.14}, "O8": {"Vzz_1e21_V_per_m2": 11.7, "asymmetry": 0.14, "isotope": "17O", "quadrupole_coupling_size_MHz": 7.27, "highest_NQR_line_MHz": 2.17}, "O9": {"Vzz_1e21_V_per_m2": 11.4, "asymmetry": 0.08, "isotope": "17O", "quadrupole_coupling_size_MHz": 7.07, "highest_NQR_line_MHz": 2.12}, "I1": {"Vzz_1e21_V_per_m2": 32.0, "asymmetry": 0.02, "Vzz_axis": "at 32° to its shortest bond (to Ag)", "isotope": "127I", "quadrupole_coupling_size_MHz": 533, "highest_NQR_line_MHz": 160}, "I2": {"Vzz_1e21_V_per_m2": 24.5, "asymmetry": 0.99, "isotope": "127I", "quadrupole_coupling_size_MHz": 408, "highest_NQR_line_MHz": 108}, "I3": {"Vzz_1e21_V_per_m2": -7.65, "asymmetry": 0.01, "Vzz_axis": "at 49° to its shortest bond (to Ag)", "isotope": "127I", "quadrupole_coupling_size_MHz": 127, "highest_NQR_line_MHz": 38.2}, "I4": {"Vzz_1e21_V_per_m2": -16.7, "asymmetry": 0.62, "Vzz_axis": "along b", "isotope": "127I", "quadrupole_coupling_size_MHz": 278, "highest_NQR_line_MHz": 78.4}}}, "ground_state": {"method": "r²SCAN", "program": "dft", "energy_above_hull_meV_per_atom": 8, "magnetic_order": "none"}, "notes_on_the_results": {"notes": ["By Löwdin's projections, I1's p orbital along the axis of Vzz holds 1.65 electrons, and the two across it 1.84 each on average; I2's p orbital along the axis of Vzz holds 1.69 electrons, and the two across it 1.81 each on average; I4's p orbital along the axis of Vzz holds 1.83 electrons, and the two across it 1.75 each on average. These counts move charge from anions to cations, so they compare only between sites with like neighbours, and to about 0.03 electron. In our tests an imbalance of under 0.2 electron followed the gradient poorly.", "Where the asymmetry is near 1, Vzz's sign and axis say little."]}, "run_times": {"this_property": ["r²SCAN single point with electric field gradients (64 atoms, 40 k-points): 1.9 min on 16 vCPUs (Intel Xeon).", "r²SCAN single point (64 atoms, 40 k-points): 4.7 min on 16 vCPUs (Intel Xeon).", "Together these used 1.8 vCPU-hours."]}}